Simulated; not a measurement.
{"formula": "Ag5MgSbO6", "space_group": "P-31c", "property": "large polarons", "method": {"name": "r²SCAN, by Fröhlich's model and Feynman's solution of it, from the band masses, the Born charges and the vibrations at Γ", "program": "dft", "known_error": "In our tests on six simple semiconductors and halides, the electrons' coupling lay within 20% of the value that follows from measurements in five (listed by Devreese, arXiv:cond-mat/0004497) and was half of it in CuCl (whose measured phonon we took from memory), and holes, edges of d or f bands and compounds of Pb, Bi or Po weren't tested."}, "notes": ["Spin–orbit coupling is left out. Where an edge is made of the levels of Sb, other than s levels, it can change that carrier's mass severalfold, and the other values change with the mass.", "Masses are in electron masses, at the polar phonons' energy from each band edge, and α is the Fröhlich coupling. The model leaves out short-range forces, which can trap a carrier whatever its α.", "The remaining notes are on the crystal's structure and ground state.", "r²SCAN puts Cu's and Ag's filled d levels too high, so such a compound's gap is typically 0.8 to 1.5 eV too narrow, and can close."], "caution": "Some of these results are doubtful; see the notes after them.", "values": {"electron_frohlich_coupling": 0.794, "electron_polaron_binding_meV": 33, "electron_polaron_mass_m_e": 0.42, "hole_frohlich_coupling": 1.45, "hole_polaron_binding_meV": 61, "hole_polaron_mass_m_e": 1.5, "mean_longitudinal_polar_phonon_meV": 41}, "structure": {"cell": {"a": 5.649, "c": 12.541}, "sites": [["Ag", "4e", 0, 0, 0.1146], ["Ag", "6g", 0.5, 0, 0], ["Mg", "2c", "1/3", "2/3", 0.25], ["Sb", "2d", "2/3", "1/3", 0.25], ["O", "12i", 0.0147, 0.3981, 0.6615]], "relaxed_in": "r²SCAN", "starting_structure": "a guess, made by putting other elements into another crystal's structure, and relaxing or resizing it with learned potentials"}, "ground_state": {"method": "r²SCAN", "program": "dft", "energy_above_hull_meV_per_atom": 0, "magnetic_order": "none"}, "notes_on_the_results": {"notes": ["ε∞ is 6.65 and ε₀ is 12.0, and 1/ε∞ − 1/ε₀, as a mean over directions, is 0.0667. The longitudinal polar modes that screen most lie between 6 and 77 meV. One mean stands for them only roughly.", "Electrons, at Γ: the conductivity mass is 0.36, and α uses ⟨√m⟩² = 0.37. Summed over the polar modes, α is 0.79, and with a mean phonon of 42 meV the length √(ħ/2mω) is 15.8 Å. The polaron is bound by 33.3 meV, and its mass is 0.42.", "Holes, at Γ: the conductivity mass is 1.1, and α uses ⟨√m⟩² = 1.2, over 2 bands. Summed over the polar modes, α is 1.45, and with a mean phonon of 42 meV the length √(ħ/2mω) is 8.7 Å. The polaron is bound by 61.4 meV, and its mass is 1.5. By direction and band, the masses run from about 0.54 to 4.2 or more, so one mass stands for them only roughly.", "With so narrow a calculated gap, ε∞ and a light band's mass can be far off, and the polarons' values with them.", "The remaining notes are on the crystal's structure and ground state.", "The ground state's band edges weren't searched for again with spin–orbit coupling, so its gap with that may be too wide."]}, "run_times": {"this_property": ["r²SCAN DFPT Γ-point phonons, permittivity and Born charges with their ground state (26 atoms, 147 k-points, further k-points of its own for the field's response): 7.3 min on 16 vCPUs (Intel Xeon).", "r²SCAN single point with band energies (26 atoms, 75 k-points, bands at 56 k-points): 23 s on 16 vCPUs (Intel Xeon).", "Together these used 2.0 vCPU-hours."]}}